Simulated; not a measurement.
{"fragment": "SiN", "formula": "SiN", "face": "tetragonal WSi₂(112)", "about": "Part of a survey of atoms and small clusters of C, B, Si and P, some with N or O, which a precursor or co-reactant might leave in the thermal atomic layer deposition of WSi2 on itself. The slab was cut from the crystal at rev-vdW-DF2's lattice (a = 3.226, c = 7.858 Å), and is 8.4 Å thick, with its lowest 57% of atoms held and Si outermost. In rev-vdW-DF2 it had the lowest surface energy of 19 endings of 9 low-index faces that aren't polar, each in its smallest cell, at chemical potentials midway between those of the film's equilibria with its two neighbouring solids. In rev-vdW-DF2's tests of this slab with Cl, CO and an adatom, a finer k-mesh than the energies' moved an energy of adsorption by up to 0.005 eV (0.3%), a wider cell (where the site was the same) by 0.04 eV (2.4%), and more held layers by 0.09 eV (5.5%), where the percentages are of those energies' mean size. Its outer atoms shift off their symmetric places, in patterns that lie within 0.02 eV a cell of one another. The film is taken to be this form of the crystal, though it may grow in another, or be amorphous.", "method": "Plane-wave PAW DFT. rev-vdW-DF2 made the structures and vibrations, from starts that learned potentials proposed, and r²SCAN+rVV10, optB88-vdW and RPBE are single points on those structures. optB88-vdW is close kin to rev-vdW-DF2, so their agreement shows little, and RPBE has no dispersion, so it binds large fragments too weakly. A star marks what is adsorbed. Each fragment is alone in its cell on a clean face, where a film that grows is crowded and rough. Energies are electronic, with no zero-point energy unless they say so. The slab is W24Si60, with its lowest 48 atoms held, in a cell of 1.24 nm² by 22.5 Å, with a dipole correction. Its k-mesh is 2×2 shifted for structures and 3×3 for energies, which are extrapolated from a Gaussian smearing of 0.2 eV. Each energy had a search for lower electronic states. rev-vdW-DF2's also tested for a magnet, and the other methods have spin only where it found one. Free molecules and solids were relaxed in rev-vdW-DF2 too, in cells and meshes of their own, and each method has one cutoff for them and the slab. Atoms count as bonded within 1.22 times the sum of their covalent radii plus 0.1 Å, and hollows of different stacking aren't told apart. Wavenumbers are with the slab held still, so by the reduced mass the stretch of a bond to one of its atoms is too low, by up to about half where that atom is much the lighter.", "search": "The learned potential PET-MAD relaxed 40 starts, which were made by docking it at random sites. It then tried 16 changes to the lowest. Another learned potential relaxed 48 more starts. DFT relaxed 5 of the proposed structures.", "known_errors": ["Against 9 binding energies of H, O and small molecules on Ru, Rh and Ir, derived from measurements, the mean absolute error was 0.33 eV (29% of the mean size) in rev-vdW-DF2, 0.49 (43%) in r²SCAN+rVV10, 0.33 (29%) in optB88-vdW and 0.29 (25%) in RPBE. In rev-vdW-DF2, all of them were too strong. RPBE's error is mostly that of NH₃ and two alkanes, which it binds too weakly or not at all. In rev-vdW-DF2, 7 differences between them of over 0.2 eV (0.61 on average) were 25% off, and 100% had the right sign. So rev-vdW-DF2 missed our pass mark (0.2 eV and 25%, with differences under 50% off and 85% right in sign). Trends between faces are barely tested. No measured case had a halogen, a precursor or a large ligand, or was on Mo or a compound.", "No measured case had B, Si, P, a bare cluster or a C–C scission, and the error in an energy of formation grows with each atom.", "A random 75 early fragments were searched again, about three times as hard and from another seed. In rev-vdW-DF2 that found a state over 0.1 eV lower (3% of a mean formation energy) in 6 of them, by at most 0.8 eV. The larger ones among them had had about 50 to 65 starts on PET-MAD, where later ones have 112."], "formation_energy_eV": {"reaction": "NH3(g) + SiH4(g) → SiN* + 3.5 H2(g)", "rev-vdW-DF2": -0.32, "r²SCAN+rVV10": -0.1, "optB88-vdW": -0.32, "RPBE": 0.37, "range": "0.69 eV, 249% of their mean size (0.22 eV without RPBE)", "signs": "differ, but only by RPBE's"}, "in_rev-vdW-DF2": {"bonded": "N to 2 Si and 1 W; Si to 2 Si and 1 W", "bonds_to_the_slab_Å": {"N1–Si(s)": [1.81, 1.87], "N1–W(s)": [2.25], "Si2–Si(s)": [2.45, 2.92], "Si2–W(s)": [2.7]}, "own_bonds_Å": {"N1–Si2": 1.88}, "bader_charge_e": -1.42, "bader_charges_e": {"N1": -2.12, "Si2": 0.7}, "work_function_eV": {"clean": 4.63, "with_it": 4.67}, "d_band_centre_of_the_bonded_atoms_when_clean_eV": -0.31, "largest_move_of_a_slab_atom_Å": 0.6, "wavenumbers_cm-1": "145 235 306 413 497 650", "poses_and_their_eV_above_it_on_the_structures_mesh": [["N to 2 Si and 1 W; Si to 2 Si and 1 W", 0.0], ["N to 2 Si; Si to 2 Si and 1 W", 0.11], ["N to 1 Si and 1 W; Si to 2 Si and 1 W", 0.13], ["N to 2 Si; Si to 2 Si and 1 W", 0.15], ["N to 1 Si and 1 W; Si to 4 Si and 1 W", 0.29]], "structure_Å": "N1 0.00 0.00 0.52; Si2 -0.04 -1.66 1.40; W(s) -0.03 -1.35 -1.28; Si(s) -0.98 1.18 -0.44; Si(s) 1.80 0.16 0.05; Si(s) -1.89 -2.60 0.11"}, "doubts": ["Some of these results are doubtful; see the notes after them."], "notes_on_the_results": {"doubts": ["It moves distant atoms of the slab by up to 0.49 Å, so its energy may include a change of the face itself."]}, "run_times": ["a search for a fragment's poses with the learned potential PET-MAD (86 atoms): 125 s on 16 vCPUs (Intel Xeon).", "relaxations with a learned potential, and not DFT (86 atoms): 7 s on one shared H100.", "rev-vdW-DF2 relaxation of a slab, 6 runs (84 to 86 atoms): 26 to 119 s each on 16 vCPUs (AMD EPYC, Intel Xeon).", "rev-vdW-DF2 single point on a slab, with a search for lower electronic states, 3 runs (84 to 86 atoms): 18 to 300 s each on 16 vCPUs (AMD EPYC).", "r²SCAN+rVV10 single point on a slab, with a search for lower electronic states, 2 runs (84 to 86 atoms): 68 to 97 s each on 16 vCPUs (AMD EPYC).", "optB88-vdW single point on a slab, with a search for lower electronic states, 2 runs (84 to 86 atoms): 23 to 83 s each on 16 vCPUs (AMD EPYC, Intel Xeon).", "RPBE single point on a slab, with a search for lower electronic states, 2 runs (84 to 86 atoms): 18 to 34 s each on 16 vCPUs (AMD EPYC).", "rev-vdW-DF2 force constants of an adsorbate by finite differences in the DFT code (86 atoms): 400 s on 16 vCPUs (Intel Xeon)."]}